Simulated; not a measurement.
{"formula": "ZrNb2Co9", "space_group": "R-3m", "property": "magnetic moments under pressure", "method": {"name": "r²SCAN, from cells of slightly less and more volume with the shape and atoms relaxed, at 0 K", "program": "dft", "known_error": "In our tests of r²SCAN on three strongly magnetic metals, the net moment's fall with pressure was within 12% of the measured one in two of them, but three times too small in YFe₂, and in 29 crystals whose d ln m/d ln V was 1 or more, another meta-GGA found no magnetic order in half, and typically differed by a factor of two in the rest."}, "notes": ["The remaining notes are on the crystal's structure and ground state.", "r²SCAN puts the magnetic metals Cr, Fe and Co too low in energy beside many of their compounds, so one that has been made can seem unstable, most of all where that element is among its competing phases.", "r²SCAN can give a metal moments that are too large, or that the real one lacks, and can choose the wrong order."], "caution": "Some of these results are doubtful; see the notes after them.", "values": {"log_moment_slope_with_log_volume": 1.15, "hydrostatic_bulk_modulus_GPa": 177}, "structure": {"cell": {"a": 4.771, "c": 23.472}, "sites": [["Zr", "3a", 0, 0, 0], ["Nb", "6c", 0, 0, 0.1437], ["Co", "3b", 0, 0, 0.5], ["Co", "6c", 0, 0, 0.3338], ["Co", "18h", 0.1655, 0.8345, 0.2491]], "relaxed_in": "r²SCAN", "starting_structure": "a calculated one from the Alexandria database"}, "ground_state": {"method": "r²SCAN", "program": "dft", "energy_above_hull_meV_per_atom": 47, "magnetic_order": "ferromagnetic"}, "notes_on_the_results": {"notes": ["With 2% less and more volume (steps of 0.02 in ln V), and the shape and atoms relaxed, in the same magnetic order, the pressure changes by +3.73 and −3.35 GPa, which is a bulk modulus of 177 GPa. Each 1% of volume changes a by 0.31% and c by 0.38%.", "The integral of the spin density's size, which is 1.50 μB per atom, changes by −2.46% when squeezed and by +2.14% when stretched, so d ln m/d ln V is 1.15. The net moment changes by −0.468 and +0.430 μB per formula unit.", "Its elastic constants didn't settle whether the structure is mechanically stable, and these results are for it with its symmetry kept."]}, "run_times": {"this_property": ["r²SCAN relaxation in a fixed cell, 7 runs (12 atoms, 784 k-points, spin-polarised): from 58 s (4 steps) to 97 s (6 steps) on 16 vCPUs (Intel Xeon), summing to 8.8 min."]}}